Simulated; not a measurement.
{"formula": "Cs3Sn2Br7", "space_group": "I4/mmm", "property": "effective masses", "method": {"name": "r²SCAN+rVV10 without spin–orbit coupling or phonons, as the bare bands' conductivity masses, averaged over each edge's carriers at 300 K", "program": "The DFT code and BoltzTraP2 26.3.1", "known_error": "In our tests against HSE06 with spin–orbit coupling, r²SCAN's mean masses were 8% off for the electrons of 12 semiconductors and 13% off for the holes of nine, which were mostly too light."}, "notes": ["A carrier's mass is the harmonic mean over directions.", "The distance to the next band is the least at one k-point, among the states within 0.1 eV of the edge.", "Spin–orbit coupling on its heavy atoms can change the masses markedly.", "Values are capped at 50 mₑ. A heavier mass is only rough, and the interpolation's noise can make it far too light.", "Coordinates of k are in the reciprocal axes of the conventional cell.", "The remaining notes are on the crystal's structure and ground state.", "With spin–orbit coupling a gap in r²SCAN+rVV10 is usually too narrow, so it needn't be nearer the real one than the gap without."], "caution": "The crystal's structure or ground state is in some doubt; see the notes after the results.", "values": {"electron_mass_mₑ": 0.26, "electron_masses_by_direction_mₑ": {"in the ab plane": 0.17, "along c": 8.4}, "electron_density_of_states_mass_mₑ": 0.79, "effective_density_of_conduction_states_at_300_K_per_cm3": 1.7e+19, "conduction_bottom_at": "zone-boundary point k = (0.5, 0.5, 0)", "distance_to_the_next_conduction_band_eV": 0.0, "hole_mass_mₑ": 0.15, "hole_masses_by_direction_mₑ": {"in the ab plane": 0.1, "along c": "over 50"}, "hole_density_of_states_mass_mₑ": 0.43, "effective_density_of_valence_states_at_300_K_per_cm3": 7e+18, "valence_top_at": "zone-boundary point k = (0.5, 0.5, 0)", "distance_to_the_next_valence_band_eV": 0.42}, "structure": {"cell": {"a": 5.765, "c": 29.273}, "sites": [["Cs", "2a", 0, 0, 0], ["Cs", "4e", 0, 0, 0.1797], ["Sn", "4e", 0, 0, 0.3995], ["Br", "2b", 0, 0, 0.5], ["Br", "4e", 0, 0, 0.3007], ["Br", "8g", 0, 0.5, 0.0961]], "relaxed_in": "r²SCAN+rVV10", "starting_structure": "a calculated one from the Alexandria database"}, "ground_state": {"method": "r²SCAN+rVV10", "program": "dft", "energy_above_hull_meV_per_atom": 9, "magnetic_order": "none"}, "notes_on_the_results": {"notes": ["Holes, whose edge lies at the zone-boundary point k = (0.5, 0.5, 0): 0.10 mₑ in the ab plane and over 58000 along c, with a harmonic mean of 0.15. Their density-of-states mass, with all bands and valleys, is 0.43 mₑ. At the edge's own wavevector, the next band lies 0.43 eV lower. Among the states within 0.1 eV of the edge, that vertical distance falls to about 0.42 eV.", "The remaining notes are on the crystal's structure and ground state.", "At its size, the gap in r²SCAN+rVV10 is typically 20 to 40% too narrow, by our tests, and can be under half the real one."]}, "run_times": {"this_property": ["r²SCAN+rVV10 single point with band energies, 2 runs (12 atoms, 25 k-points): 12 s (bands at 1 k-point) and 24 s (bands at 18 k-points) on 4 vCPUs (Intel Xeon).", "r²SCAN+rVV10 single point with band energies, 5 runs (12 atoms, 25 k-points): from 17 s (bands at 50 k-points) to 33 s (bands at 320 k-points) on 16 vCPUs (Intel Xeon), summing to 1.9 min.", "BoltzTraP2, band interpolation and Boltzmann transport (12 atoms, 6 bands, 411 irreducible k-points): 6 s on 4 vCPUs (AMD EPYC).", "Together these used 34 vCPU-minutes."]}}